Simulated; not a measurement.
{"formula": "ZnAs2", "space_group": "P4_32_12", "property": "relaxed structure and formation energy", "method": {"name": "r²SCAN", "program": "dft", "known_error": "On compounds other than oxides and halides in our tests, it missed measured formation enthalpies by 0.06 eV per atom and volumes by 1.6% on average. Its competing phases and elements may have used any of our builds. Put on one zero, their energies agreed within 0.13 meV per atom in nine of ten, but about one magnetic run in fifty ended in another state."}, "notes": ["A learned potential took the relaxation's first steps, and DFT finished it. No distortion of lower symmetry was looked for, except any that an order of spins or orbitals brings, so the crystal may be unstable against one.", "The hull is built from a list of measured and predicted phases of these elements, in the same method. Most of those were relaxed by a learned potential and then loosely by DFT, which in a few left the potential's cell as it was.", "A label such as As1 counts that element's sites, in the structure's order.", "The formation energy is relative to hcp Zn and black As (not its usual form).", "The gap in r²SCAN is typically 20 to 30% too narrow, by our tests."], "caution": "Some of these results are doubtful; see the notes after them.", "structure": {"cell": {"a": 5.378, "c": 19.338}, "sites": [["Zn", "8b", 0.14, 0.3498, 0.1983], ["As", "8b", 0.004, 0.9796, 0.8736], ["As", "8b", 0.1728, 0.6886, 0.4455]], "relaxed_in": "r²SCAN", "before_relaxation": {"source": "a guess, made by putting other elements into another crystal's structure, and relaxing or resizing it with learned potentials", "space_group": "P4_32_12", "cell": {"a": 5.376, "c": 19.348}, "sites": [["Zn", "8b", 0.1468, 0.3477, 0.1979], ["As", "8b", 0.0051, 0.9871, 0.8743], ["As", "8b", 0.1721, 0.6801, 0.4461]]}}, "values": {"formation_energy_eV_per_atom": -0.219, "energy_above_hull_meV_per_atom": 0, "cohesive_energy_eV_per_atom": 2.62, "band_gap_eV": 1.33, "gap_is_direct": false, "least_direct_gap_eV": 1.36, "density_g_per_cm3": 5.11, "volume_Å3_per_atom": 23.31, "magnetic_order": "none", "dimensions_of_bonding": 3, "is_polar": false, "nearest_neighbours_Å": {"As–As": 2.4, "Zn–As": 2.45}, "neighbours": {"Zn": "4 As (1 at 2.45, 1 at 2.46 and 2 at 2.48 Å) [ZnAs₄ tetrahedron, angles 100 to 124°]", "As1": "2 As at 2.40 and 2.45 Å and 2 Zn at 2.46 and 2.48 Å", "As2": "2 As at 2.40 and 2.45 Å and 2 Zn at 2.45 and 2.48 Å"}, "lowest_mixture_of_other_formulas": [{"formula": "ZnAs", "space_group": "Pbca", "share_of_atoms": 0.667, "formation_energy_eV_per_atom": -0.198, "structure_is_from": "the Materials Project"}, {"formula": "As", "share_of_atoms": 0.333}], "energy_above_that_mixture_meV_per_atom": -87}, "measured": ["Measured on ZnAs2 (P21/c): band gap 1.05 eV (a direct gap, at an unstated temperature, from exciton absorption spectra).", "Measured on ZnAs2 (P21/c): band gap 0.9 eV (298 K).", "Measured on ZnAs2 (monoclinic, P21/c): band gap 1.05 eV (exciton optical spectroscopy).", "Measured on ZnAs2 (P21/c): density 5.08 g/cm³.", "Measured on ZnAs2 (monoclinic, P21/c): density 4.94 g/cm³.", "Measured on ZnAs2 (P21/c): formation enthalpy -10 kcal/mol (298 K).", "Measured on ZnAs2 (P21/c): formation enthalpy -41.8 kJ/mol (single crystal, 298.15 K).", "Measured on ZnAs2 (P21/c): formation enthalpy -73.61 kJ/mol (emf of a molten-salt cell).", "Measured on ZnAs2 (P21/c): volume 23.29 Å³/atom (diffraction)."], "notes_on_the_results": {"notes": ["Through its 4 As, Zn shares corners with 4 Zn (Zn–As–Zn 110 to 122°).", "Another structure of this formula, a measured one (COD 2106677) in space group P2_1/c, lies 4 meV per atom below the crystal, which counts as a tie, and has nearly the same volume.", "The relaxed crystal is itself among the listed phases, one built by analogy with a form of ZnP₂.", "No moments survive from a start with parallel spins.", "The band gap is indirect, from a point near k = (0.44, 0.44, 0) to a point near k = (0.13, 0.13, 0). The least direct gap lies at M. Here k is in the reciprocal axes of the conventional cell."]}, "run_times": {"relaxation_and_ground_state": ["The learned potential PET-MAD, first guess at the structure, which DFT may not use (24 atoms): 10 s on 4 vCPUs (AMD EPYC).", "r²SCAN single point, 2 runs (24 atoms): 53 s (18 k-points, spin-polarised) and 59 s (64 k-points) on 4 vCPUs (AMD EPYC).", "r²SCAN relaxation (24 atoms, 18 k-points, 5 steps): 47 s on 4 vCPUs (AMD EPYC).", "r²SCAN single point with band energies (24 atoms, 18 k-points, bands at 24 k-points): 21 s on 16 vCPUs (AMD EPYC).", "r²SCAN single point with band energies, 2 runs (24 atoms, 18 k-points): 42 s (bands at 6 k-points) and 47 s (bands at 10 k-points) on 4 vCPUs (AMD EPYC).", "Together these used 23 vCPU-minutes."]}}